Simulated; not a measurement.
{"material": "GaN with La on 8.33% of the cation sites, as a (0001) film at -3% biaxial strain", "series": ["GaN with 4 X on cation sites, in a cell of 48 formula units, as a film at -3% strain: the element X changes", "Wurtzites with 4 La on cation sites, in a cell of 48 formula units, as a film at -3% strain: the host changes", "GaN with 4 La on cation sites, in a cell of 48 formula units, as a film: the strain changes", "GaN with n La on cation sites, in a cell of 48 formula units, as a film at -3% strain: the number n changes"], "method": "Plane-wave PAW DFT in our DFT code, with static nuclei, in a neutral periodic cell of 48 formula units, Ga44La4N48. Structures were searched with the learned potential PET-MAD, which also proposed the steps, and relaxed on r²SCAN+rVV10's forces at the k-point (¼, ¼, ¼). Values in r²SCAN, PBEsol and LDA are each relaxed again in that functional, on its own lattice, and HSE06's are single points on the r²SCAN+rVV10 structures. Energies, gaps and charges are taken on four k-points that include Γ, after a search for lower electronic states, which also tries spin in the main method, and in the others if the gap is narrow. A gap is between the last filled and the first empty level there, a defect's included. The smooth cutoff is centred at 570 eV, or 510 eV in HSE06. The film is a bulk cell with no surfaces, whose plane is held at this strain from the same composition's stress-free wurtzite phase (positive is tensile). Its height is free. The cations are in one fixed quasi-random arrangement. Coordinations are Hoppe's effective ones, with their weighted bond lengths. The layered structure is the wurtzite's own cell, relaxed with each column's mean buckling held at zero, so it needn't be a minimum. Two cells' levels are lined up by the mean electrostatic potential at their N atoms. There is no vibrational, surface or interface energy.", "known_errors": ["The checks against measurements give mean differences, for r²SCAN+rVV10 unless another method is named. Our marks were set beforehand. A value's is in brackets, and changes between compositions or stresses have to be within 50% of their size, with 80% going the right way.", "The lattice constant a, against AlScN and GaScN films: 0.8% off on 13 values (mark 1%); the changes are 31% off; 9 of 9 go the right way. This met our marks.", "The ratio c/a, against AlScN, AlBN, GaScN and ZnMgO films: 0.9% off on 20 values (mark 1.5%); the changes are 33% off; 12 of 12 go the right way. This met our marks.", "The HSE06 gap, against AlScN, AlBN, AlYN and ZnMgO films: 12% off on 13 values (mark 10%); the changes are 39% off; 7 of 8 go the right way. This missed our marks.", "The dopant's share past which rock salt is lower than wurtzite, against where it first appears in films: 33% off on 4 values (mark 25%). This missed our marks. It's 49% against 35 to 40% in AlScN, 37% against 58% in ZnMgO, and 19% against 30% in AlCrN.", "Other dopants weren't checked, nor the effects of vacancies or strain.", "VASP's r²SCAN+rVV10 differs by 1% on 7 energies (of 339 meV per formula unit on average).", "In undoped crystals, on 33 energies (of 350 meV per formula unit on average), the differences from the RPA are 3% for r²SCAN+rVV10, 5% for r²SCAN, 9% for PBEsol, 6% for LDA and 4% for HSE06.", "A doped cell's stress-free phases are searched twice, the second time harder. So a lower form may remain.", "Another quasi-random arrangement of the dopants changed 36 energies between phases by 5% on average, and 27 meV per formula unit at most."], "energy_over_the_wurtzite_phase_meV_per_formula_unit": {"layered hexagonal (held flat)": {"r²SCAN+rVV10": 558.2, "r²SCAN": 529.4, "PBEsol": 527.1, "LDA": 559.6, "HSE06": 534.0, "methods_agree_on_the_sign": "yes"}}, "lowest_of_these": {"r²SCAN+rVV10": "wurtzite", "r²SCAN": "wurtzite", "PBEsol": "wurtzite", "LDA": "wurtzite", "HSE06": "wurtzite"}, "changes": {"from": "GaN with La on 8.33% of the cation sites, as a (0001) film at 0% biaxial strain", "the layered hexagonal (held flat) phase's energy over the wurtzite phase's, in meV per formula unit": {"r²SCAN+rVV10": 50.5, "r²SCAN": 37.0, "PBEsol": 47.1, "LDA": 52.7, "HSE06": 33.7, "methods_agree_on_the_sign": "yes"}, "the wurtzite phase's gap, in eV": {"r²SCAN+rVV10": 0.09, "r²SCAN": 0.1, "PBEsol": 0.09, "LDA": 0.08, "HSE06": 0.1, "methods_agree_on_the_sign": "yes"}, "the wurtzite phase's last filled and first empty levels, in eV": {"HSE06": [0.05, 0.15]}}, "phases": {"wurtzite": {"search": "PET-MAD relaxed 17 starts, of which 17 kept this phase, and r²SCAN+rVV10 refined 1.", "r²SCAN+rVV10": {"a_A": 3.151, "c_A": 5.351, "c_over_a": 1.698, "mean_u": 0.3698, "least_and_most_buckling_of_a_column_A": [0.51, 0.79], "volume_per_cation_site_A3": 23.0, "by_element": {"Ga": {"coordination": 4.0, "bond_A": 1.93, "bader_charge_e": 1.66}, "La": {"coordination": 4.0, "bond_A": 2.294, "bader_charge_e": 1.83}, "N": {"coordination": 3.8, "bond_A": 1.935, "bader_charge_e": -1.67}}, "mean_stress_in_the_plane_GPa": -12.1}, "r²SCAN": {"a_A": 3.159, "c_A": 5.36}, "PBEsol": {"a_A": 3.155, "c_A": 5.358}, "LDA": {"a_A": 3.126, "c_A": 5.312}, "gap_eV": {"r²SCAN+rVV10": 1.97, "r²SCAN": 1.98, "PBEsol": 1.52, "LDA": 1.69, "HSE06": 2.9}}, "layered hexagonal (held flat)": {"r²SCAN+rVV10": {"a_A": 3.151, "c_A": 6.024, "c_over_a": 1.912, "mean_u": 0.5, "least_and_most_buckling_of_a_column_A": [0.0, 0.0], "volume_per_cation_site_A3": 25.9, "by_element": {"Ga": {"coordination": 3.2, "bond_A": 1.861, "bader_charge_e": 1.62}, "La": {"coordination": 3.5, "bond_A": 2.321, "bader_charge_e": 1.88}, "N": {"coordination": 3.0, "bond_A": 1.861, "bader_charge_e": -1.65}}, "mean_stress_in_the_plane_GPa": -11.4}, "r²SCAN": {"a_A": 3.159, "c_A": 6.116}, "PBEsol": {"a_A": 3.155, "c_A": 6.034}, "LDA": {"a_A": 3.126, "c_A": 5.944}, "gap_eV": {"r²SCAN+rVV10": 1.39, "r²SCAN": 1.42, "PBEsol": 1.04, "LDA": 1.15, "HSE06": 2.17}, "last_filled_and_first_empty_levels'_shifts_from_the_wurtzite_phase_eV": {"HSE06": [0.12, -0.61]}}}, "r²SCAN+rVV10_structure_of_the_wurtzite_phase": {"cell_A": [[9.453, 0.0, 0.0], [0.0, 10.915, 0.0], [0.0, 0.0, 10.701]], "fractional_positions": {"Ga": "0.9972 0.0034 0.9996; 0.1630 0.2511 0.9983; 0.0020 0.1685 0.2487; 0.1580 0.4166 0.2446; 0.9938 0.9987 0.4975; 0.1572 0.2522 0.4971; 0.9988 0.1669 0.7473; 0.1626 0.4172 0.7580; 0.9954 0.5015 0.9994; 0.1622 0.7500 0.0019; 0.0018 0.6681 0.2475; 0.1603 0.9168 0.2429; 0.9921 0.4985 0.4996; 0.1574 0.7548 0.4963; 0.0028 0.6637 0.7493; 0.1580 0.9130 0.7592; 0.3309 0.0009 0.9988; 0.4998 0.2452 0.0107; 0.3273 0.1733 0.2444; 0.5074 0.4086 0.2412; 0.5095 0.2457 0.4867; 0.3275 0.1596 0.7547; 0.3269 0.5048 0.0132; 0.4962 0.7523 0.9929; 0.3276 0.6794 0.2467; 0.4991 0.9229 0.2384; 0.5047 0.7549 0.5107; 0.3263 0.6719 0.7569; 0.5019 0.9159 0.7598; 0.6690 0.0025 0.9976; 0.8320 0.2499 0.9971; 0.6720 0.1630 0.2482; 0.8377 0.4101 0.2501; 0.6772 0.9941 0.4946; 0.8334 0.2480 0.4972; 0.6671 0.1543 0.7416; 0.8423 0.4147 0.7498; 0.6706 0.5004 0.0053; 0.8372 0.7540 0.9924; 0.8409 0.9220 0.2459; 0.6799 0.4956 0.5062; 0.8386 0.7507 0.5108; 0.6721 0.6697 0.7476; 0.8371 0.9178 0.7497", "La": "0.3398 0.0017 0.5033; 0.5084 0.3995 0.7674; 0.3329 0.4999 0.4903; 0.6643 0.6758 0.2626", "N": "0.0012 0.0074 0.1808; 0.1629 0.2533 0.1787; 0.9973 0.1626 0.4337; 0.1339 0.4067 0.4212; 0.0010 0.0018 0.6828; 0.1670 0.2508 0.6847; 0.9984 0.1680 0.9308; 0.1635 0.4182 0.9418; 0.9955 0.5029 0.1816; 0.1619 0.7508 0.1822; 0.9961 0.6629 0.4341; 0.1416 0.9114 0.4215; 0.0033 0.4982 0.6837; 0.1632 0.7526 0.6825; 0.0003 0.6654 0.9313; 0.1613 0.9163 0.9418; 0.3279 0.0055 0.1870; 0.5025 0.2404 0.1886; 0.3292 0.1987 0.4207; 0.5350 0.4065 0.4234; 0.3276 0.9915 0.7194; 0.4944 0.2105 0.6632; 0.3326 0.1708 0.9379; 0.4946 0.4174 0.9791; 0.3325 0.5040 0.2022; 0.4752 0.7651 0.1671; 0.3349 0.7028 0.4267; 0.5325 0.9029 0.4161; 0.3192 0.5084 0.7061; 0.4969 0.7509 0.6942; 0.3282 0.6682 0.9388; 0.5020 0.9208 0.9394; 0.6714 0.9997 0.1796; 0.8360 0.2465 0.1817; 0.6741 0.1582 0.4305; 0.8353 0.4123 0.4333; 0.6685 0.9895 0.6807; 0.8300 0.2482 0.6825; 0.6635 0.1694 0.9289; 0.8319 0.4154 0.9322; 0.6752 0.4822 0.1804; 0.8576 0.7645 0.1703; 0.6690 0.6648 0.4766; 0.8370 0.9100 0.4314; 0.6908 0.5072 0.6840; 0.8411 0.7531 0.6920; 0.6665 0.6669 0.9360; 0.8334 0.9210 0.9310"}}, "run_times": ["one phase's search with PET-MAD, and its r²SCAN+rVV10 relaxations in our DFT code (96 atoms): 190 s on 4 vCPUs (AMD EPYC).", "one phase's search with PET-MAD, and its r²SCAN+rVV10 relaxations in our DFT code (96 atoms): 157 s on 8 vCPUs (AMD EPYC).", "one phase's r²SCAN+rVV10 relaxations in our DFT code as a clamped film, with starts and steps from PET-MAD (96 atoms): 134 s on 8 vCPUs (AMD EPYC).", "one route's r²SCAN+rVV10 relaxations and elastic bands in our DFT code, with starts and steps from PET-MAD (96 atoms): 1,150 s on 8 vCPUs (AMD EPYC).", "r²SCAN+rVV10 single points in our DFT code, with a search for lower electronic states and Bader charges (96 atoms): 749 s on 8 vCPUs (Intel Xeon).", "the phases, bands and saddle relaxed again in r²SCAN, in our DFT code, with steps from PET-MAD (96 atoms): 1,902 s on 8 vCPUs (Intel Xeon).", "r²SCAN single points in our DFT code, with a search for lower electronic states (96 atoms): 121 s on 8 vCPUs (Intel Xeon).", "the phases, bands and saddle relaxed again in PBEsol, in our DFT code, with steps from PET-MAD (96 atoms): 1,953 s on 8 vCPUs (Intel Xeon).", "PBEsol single points in our DFT code, with a search for lower electronic states (96 atoms): 89 s on 8 vCPUs (Intel Xeon).", "the phases, bands and saddle relaxed again in LDA, in our DFT code, with steps from PET-MAD (96 atoms): 959 s on 8 vCPUs (AMD EPYC).", "LDA single points in our DFT code, with a search for lower electronic states (96 atoms): 127 s on 8 vCPUs (Intel Xeon).", "HSE06 single points in our DFT code, with a search for lower electronic states (96 atoms): 2,447 s on 16 vCPUs (AMD EPYC)."]}